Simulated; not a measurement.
{"step": "H2* → 2 H*", "covered_by": "(EtCp)*, 4 in the cell, or 2.3 a nm²", "abbreviations": {"EtCp": "ethylcyclopentadienyl, C7H9"}, "face": "Mo(110)", "about": "Part of a network of reactions for the thermal atomic layer deposition of Mo on itself. The slab was cut from the crystal at rev-vdW-DF2's lattice (a = 3.149 Å), and is 6.7 Å thick, with its lowest 50% of atoms held. In rev-vdW-DF2's tests of this slab with Cl, CO and an adatom, a finer k-mesh than the energies' moved an energy of adsorption by up to 0.03 eV (1.5%), a wider cell (where the site was the same) by 0.02 eV (0.8%), and more held layers by 0.02 eV (0.9%), where the percentages are of those energies' mean size. ", "method": "Plane-wave PAW DFT in our DFT code. rev-vdW-DF2 made the structures and vibrations, from starts that learned potentials proposed, and r²SCAN+rVV10, optB88-vdW and RPBE are single points on those structures. optB88-vdW is close kin to rev-vdW-DF2, so their agreement shows little. RPBE has no dispersion, so it binds large fragments too weakly, to the slab and to each other. A star marks what is adsorbed. Energies are electronic, with no zero-point energy unless they say so. PET-MAD ran with D3 dispersion. The slab is Mo100, with its lowest 50 atoms held, in a cell of 1.75 nm² by 25 Å, with a dipole correction. Its k-mesh is 2×2 shifted for structures and 3×3 for energies, which are extrapolated from a Gaussian smearing of 0.2 eV. Each energy had a search for lower electronic states. rev-vdW-DF2's also tested for a magnet, and the other methods have spin only where it found one. In a bond or a structure the slab's atoms are marked (s) and the layer's (l), and z is from the slab's highest atom under the layer alone. Atoms count as bonded within 1.22 times the sum of their covalent radii plus 0.1 Å, and hollows of different stacking aren't told apart. Wavenumbers are with the slab held still, so by the reduced mass the stretch of a bond to one of its atoms is too low, by up to about half where that atom is much the lighter. The layer is held still too, so the stretch of a heavy atom's bond to one of its light atoms can be several times too low. The layer's copies are spectators, and whatever the equation names is added to them. Every structure has that same count, which stay whole on the slab but are arranged anew, and its energy is taken against the layer alone, as its own search arranged it, which needn't be the lowest way. What is added can squeeze the spectators into the rest of a small cell, which can cost more than on a wide face at this coverage. Only a metal atom that is added, bare or in a complex, may bond to spectators, and not if one of its ligands is their like. Any other bond to one counts as another species, and so as another step. Whether such a layer would form, or last at a process's temperature, isn't tested here. Each reactant and product is at its lowest found, in a cell of its own with the whole layer. But H2* was sought by landing the free molecule, so a lower form may lie behind a barrier. A path may pass through such a form, and the values still count from the given one.", "the_layer_alone_in_rev-vdW-DF2": {"copies_by_their_bonds": {"C to 1 Mo; C to 2 Mo (×4)": 3, "C to 1 Mo (×2); C to 2 Mo; C to 3 Mo (×2)": 1}}, "search": "The learned potential PET-MAD began 18 scans and 40 guesses with the bonds half made, tried tops in 112 further arrangements of the spectators, and refined the lowest. DFT tried 3 of its lowest paths, and a lower one may exist. Moves between sites, of the spectators too, are taken to be faster than the step.", "known_errors": ["Against 15 barriers of small molecules on Ru, Rh, Ir and NiAl, derived from measurements (three are those of functionals that match molecular beams, one of them RPBE), the mean absolute error was 0.41 eV (46% of the mean size) in rev-vdW-DF2, 0.50 (55%) in r²SCAN+rVV10, 0.35 (39%) in optB88-vdW and 0.16 (18%) in RPBE. On average rev-vdW-DF2 put the 7 from the gas 0.56 eV (77%) too low, the 5 splittings on the surface 0.29 eV (31%) too low and the 3 recombinations 0.28 eV (22%) too high. In rev-vdW-DF2, 29 differences between them of over 0.2 eV (0.87 on average) were 58% off, and 86% had the right sign. So rev-vdW-DF2 missed our pass mark (0.2 eV and 25%, with differences under 50% off and 85% right in sign). RPBE met it. Trends between faces are barely tested. No measured case had a halogen, a precursor or a large ligand, or was on Mo or a silicide.", "That check is of clean faces. Among spectators only two values were checked, water's binding among O on Ru and CO's barrier to burning among O on Rh (with 0.44 of a layer, against the measured 0.5), and the mean absolute error was 0.18 eV (20% of the mean size) in rev-vdW-DF2, 0.33 (37%) in r²SCAN+rVV10, 0.18 (21%) in optB88-vdW and 0.27 (30%) in RPBE. These are too few for a pass.", "A lower arrangement may exist. A fragment that is no step's reactant has seldom had such a start.", "Of 161 random states and tops on covered faces, a search twice as long from another seed found one lower by over 0.1 eV for 29 (18%), by 1.12 eV at most, and only a higher one for 25. It found one for 1 of the 2 that had none.", "In 14 random cases with no spin in the narrower cells, VASP's r²SCAN+rVV10 gave the saddles' heights over their two ends within 0.008 eV of this program's on average (1.0% of their mean size), and 0.04 eV at worst."], "outcome": "The top is a saddle that was converged on DFT's forces, with a negative curvature along its mode. DFT relaxations from its two sides gave the structures before and after it. Those could stop at 0.05 eV/Å, so either may be a shelf and no true minimum. The saddle's mode hardly changes the reacting H–H distance, so it's mainly another motion, such as a turn, a slide or an approach to the slab.", "top_above_the_reactants_eV": {"covered": {"rev-vdW-DF2": 0.01, "r²SCAN+rVV10": 0.0, "optB88-vdW": 0.01, "RPBE": 0.01, "range": "0.01 eV, of values near zero (0.01 eV without RPBE)"}, "clean": {"rev-vdW-DF2": 0.07, "r²SCAN+rVV10": 0.05, "optB88-vdW": 0.09, "RPBE": 0.07}}, "top_above_the_free_molecule_eV": {"covered": {"rev-vdW-DF2": -0.16, "r²SCAN+rVV10": -0.29, "optB88-vdW": -0.1, "RPBE": 0.29, "range": "0.58 eV, 276% of their mean size (0.19 eV without RPBE)", "signs": "differ, but only by RPBE's"}, "clean": {"rev-vdW-DF2": -0.33, "r²SCAN+rVV10": -0.45, "optB88-vdW": -0.27, "RPBE": -0.14}}, "top_above_the_products_eV": {"covered": {"rev-vdW-DF2": 1.26, "r²SCAN+rVV10": 1.46, "optB88-vdW": 1.24, "RPBE": 1.07, "range": "0.39 eV, 31% of their mean size (0.22 eV without RPBE)"}, "clean": {"rev-vdW-DF2": 1.08, "r²SCAN+rVV10": 1.18, "optB88-vdW": 1.08, "RPBE": 1.02}}, "reaction_energy_eV": {"covered": {"rev-vdW-DF2": -1.25, "r²SCAN+rVV10": -1.45, "optB88-vdW": -1.23, "RPBE": -1.05, "range": "0.40 eV, 32% of their mean size (0.22 eV without RPBE)", "signs": "agree"}, "clean": {"rev-vdW-DF2": -1.01, "r²SCAN+rVV10": -1.13, "optB88-vdW": -0.99, "RPBE": -0.95}}, "rise_of_the_top_from_the_clean_face_eV": {"rev-vdW-DF2": 0.17, "r²SCAN+rVV10": 0.16, "optB88-vdW": 0.17, "RPBE": 0.42, "range": "0.26 eV, 113% of their mean size (0.01 eV without RPBE)", "signs": "agree"}, "entrance": "PET-MAD pressed the molecule through the layer onto the slab and lifted it off in several ways, and DFT relaxed only the highest point of the lowest one or two, with the height of its centre held and springs that keep its bonds from stretching far, which can raise it. A point whose layer then moved by over 0.8 Å is passed over, so the easiest way in may be lower. It lay 6.4 Å from the slab, and at -0.03 eV against the free molecule in rev-vdW-DF2. So no clear barrier over the gas was seen, but the potential may hide one further in. The layer moved by up to 0.3 Å in that relaxation, so a point further in may lie higher.", "rates": {"about": "By transition-state theory, at kT/h over the highest in free energy of the top and the two sides, with no tunnelling, diffusion or count of equivalent paths. Where two fragments meet, a constant is per site, and is to be multiplied by both coverages. The adsorbate's atoms vibrate harmonically on a rigid slab, with imaginary modes and those under 50 cm⁻¹ raised to that, which understates the entropy of what is loosely bound. They leave out the layer's own vibrations and the entropy of its arrangements.", "°C": [200, 300, 400], "forward": {"rev-vdW-DF2_zero_point_change_to_the_top_eV": -0.01, "rev-vdW-DF2_prefactor_over_the_top_at_300_°C_per_s": "5.2e+12", "log10_rate_constant_per_s": {"rev-vdW-DF2": [12.8, 12.8, 12.8], "r²SCAN+rVV10": [12.8, 12.8, 12.8], "optB88-vdW": [12.8, 12.8, 12.8], "RPBE": [12.7, 12.7, 12.7], "range": [0.1, 0.1, 0.1], "range_without_RPBE": [0.0, 0.0, 0.0]}}, "backward": {"rev-vdW-DF2_zero_point_change_to_the_top_eV": 0.02, "rev-vdW-DF2_prefactor_over_the_top_at_300_°C_per_s": "1.2e+13", "log10_rate_constant_per_s": {"rev-vdW-DF2": [-0.6, 1.8, 3.5], "r²SCAN+rVV10": [-2.7, 0.1, 2.1], "optB88-vdW": [-0.4, 2.0, 3.7], "RPBE": [1.4, 3.5, 5.0], "range": [4.1, 3.4, 2.9], "range_without_RPBE": [2.3, 1.9, 1.6]}}, "from_the_gas": {"about": "Of an ideal gas that is trapped at every collision, and then either leaves or takes this step, on 15 sites a nm². It assumes a free way to where the path begins, which may be a ready hole in the layer, so the real chance may be orders of magnitude lower.", "collisions_per_site_and_s_at_10_Pa": [57000.0, 52000.0, 48000.0], "log10_chance_per_collision_if_the_way_in_is_free": {"rev-vdW-DF2": [-0.9, -1.0, -1.1], "r²SCAN+rVV10": [-0.1, -0.2, -0.4], "optB88-vdW": [-1.5, -1.6, -1.6], "RPBE": [-5.6, -4.9, -4.5], "range": [5.5, 4.7, 4.1], "range_without_RPBE": [1.4, 1.4, 1.2]}}}, "in_rev-vdW-DF2": {"apart": {"H2*": "H to 1 Mo (×2)", "H*": "H to 3 Mo"}, "along_the_path": {"before": {"eV_against_the_top_on_the_structures_mesh": -0.01, "parting_H1–H2_Å": 0.89, "bonded": "H to 1 Mo (×2)"}, "top": {"eV_against_the_top_on_the_structures_mesh": 0.0, "parting_H1–H2_Å": 0.89, "bonded": "H to 1 Mo (×2)"}, "after": {"eV_against_the_top_on_the_structures_mesh": -0.96, "parting_H1–H2_Å": 2.58, "bonded": "H to 2 Mo (×2)"}}, "at_the_top": {"bonds_to_the_slab_Å": {"H1–Mo(s)": [1.87], "H2–Mo(s)": [1.86]}, "own_bonds_Å": {"H1–H2": 0.89}, "bader_charge_e": -0.18, "bader_charges_e": {"H1": -0.09, "H2": -0.1}, "work_function_eV": {"the_layer_alone": 3.34, "with_it": 3.32}, "wavenumbers_cm-1": "81 443 522 895 1593 2391", "to_the_nearest_spectators_Å": ["H1–H(l) 2.11", "H2–H(l) 2.15", "H2–H(l) 2.16"], "structure_Å": "H1 0.00 0.00 1.59; H2 -0.88 0.00 1.70; Mo(s) -0.68 -0.15 -0.15; H(l) 1.54 -1.13 2.49; H(l) -0.43 1.93 2.55; H(l) -0.92 -1.69 3.04"}}, "notes": ["Some of the clean face's values are from a cell of another width.", "In RPBE the reactant lies above the free molecule at this structure, so barriers and rates from that state mean little there."], "doubts": ["Some of these results are doubtful; see the notes after them."], "notes_on_the_results": {"doubts": ["In rev-vdW-DF2 3 of 5 starts of H2* didn't stay as they were. The lowest of those became 2 H*, 1.19 eV below the given state, which may be short-lived.", "On PET-MAD 8 of 56 starts of H2* broke up, so it may split where it reaches the slab, as most of those starts put it in a ready hole in the layer. Its state is only the lowest that stayed whole.", "On PET-MAD 17 of 40 starts of H2* on the clean face broke up, so it may split as it lands. Its state is only the lowest that stayed whole.", "On a rigid slab the saddle has no imaginary mode, so its lowest one is left out of the rates."]}, "run_times": ["a search for a fragment's layers with the learned potential PET-MAD (244 atoms): 8,285 s on 16 vCPUs (AMD EPYC).", "anneals by molecular dynamics, and relaxations with a learned potential, and not DFT (164 atoms): 132 s on one shared H100.", "relaxations with a learned potential, and not DFT (164 atoms): 2 s on one shared H100.", "rev-vdW-DF2 relaxation of a slab in our DFT code, 5 runs (164 atoms): 325 to 925 s each on 16 vCPUs (AMD EPYC, Intel Xeon).", "a run of our DFT code that needed more memory (164 atoms): 347 s on 16 vCPUs (AMD EPYC).", "rev-vdW-DF2 single point on a slab in our DFT code, with a search for lower electronic states (164 atoms): 299 s on 32 vCPUs (AMD EPYC).", "a search for a fragment's poses with the learned potential PET-MAD (102 atoms): 205 s on 16 vCPUs (AMD EPYC).", "a search for a step's saddles with the learned potential PET-MAD, 2 runs (102 to 166 atoms): 354 to 2,307 s each on 16 vCPUs (AMD EPYC).", "a search for a fragment's poses among spectators with the learned potential PET-MAD (166 atoms): 1,167 s on 16 vCPUs (AMD EPYC).", "rev-vdW-DF2 search for a saddle and its ends in our DFT code, with the learned potential PET-MAD choosing the steps (166 atoms): 6,774 s on 16 vCPUs (Intel Xeon).", "rev-vdW-DF2 single point on a slab in our DFT code, with a search for lower electronic states, 3 runs (164 to 166 atoms): 218 to 1,869 s each on 16 vCPUs (Intel Xeon).", "r²SCAN+rVV10 single point on a slab in our DFT code, with a search for lower electronic states, 2 runs (164 to 166 atoms): 303 to 633 s each on 16 vCPUs (AMD EPYC, Intel Xeon).", "optB88-vdW single point on a slab in our DFT code, with a search for lower electronic states, 2 runs (164 to 166 atoms): 123 to 138 s each on 16 vCPUs (AMD EPYC).", "RPBE single point on a slab in our DFT code, with a search for lower electronic states, 2 runs (164 to 166 atoms): 97 to 348 s each on 16 vCPUs (AMD EPYC, Intel Xeon).", "rev-vdW-DF2 force constants of an adsorbate by finite differences in our DFT code (166 atoms): 340 s on 16 vCPUs (AMD EPYC)."]}